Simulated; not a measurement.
{"formula": "Ta12Sn3Sb", "space_group": "Pmmm", "property": "Mössbauer parameters", "of": {"nucleus": "121Sb"}, "method": {"name": "r²SCAN", "program": "dft", "known_error": "In our tests its isomer shifts missed 16 measured ones by 0.5 mm/s on average, and its quadrupole couplings missed 83 measured ones of various elements, three of them Sb's, by 10% in the median."}, "notes": ["The parameters are for atoms at rest. Velocities are for the γ ray of 37.13 keV. The coupling is eQVzz, for the ground level's tabulated quadrupole moment Q of −543 mb (Stone, IAEA, INDC(NDS)-0833, 2021).", "The isomer shift is against InSb, from the density at the nucleus by a straight line that is fitted to the measured shifts of 16 sites. In our tests that line put InSb itself at +0.47 mm/s, and not at zero. How well it ranks similar crystals hasn't been tested.", "Spin–orbit coupling is left out, which can move the gradients at and beside Ta, Sn and Sb. In our tests it moved some heavy elements' by next to nothing, and Bi's in Bi₂Se₃ by over half."], "structure": {"cell": {"a": 5.287, "b": 5.288, "c": 10.577}, "sites": [["Ta", "2m", 0, 0.25, 0], ["Ta", "2n", 0, 0.2508, 0.5], ["Ta", "2s", 0.5, 0, 0.1247], ["Ta", "2s", 0.5, 0, 0.3752], ["Ta", "4x", 0.2505, 0.5, 0.2511], ["Sn", "1f", 0.5, 0.5, 0], ["Sn", "2q", 0, 0, 0.2499], ["Sb", "1h", 0.5, 0.5, 0.5]], "relaxed_in": "r²SCAN", "starting_structure": "a guess, made by putting other elements into another crystal's structure, and relaxing or resizing it with learned potentials"}, "values": {"sites": {"Sb": {"isomer_shift_mm_per_s": 3.71, "quadrupole_coupling_mm_per_s": 0.29, "Vzz_1e21_V_per_m2": -0.67, "asymmetry": 0.63, "Vzz_axis": "along c"}}}, "ground_state": {"method": "r²SCAN", "program": "dft", "energy_above_hull_meV_per_atom": 0, "magnetic_order": "none"}, "notes_on_the_results": {"notes": ["By Löwdin's projections, Sb's valence shell holds 1.38 s and 3.53 p electrons, of which the p orbital along the axis of Vzz holds 1.18 electrons, and the two across it 1.17 each on average. These counts move charge from anions to cations, so they compare only between sites with like neighbours, and to about 0.03 electron. In our tests an imbalance of under 0.2 electron followed the gradient poorly. In a few test crystals an s electron was worth about −19 mm/s of shift, and a p electron +1."]}, "run_times": {"this_property": ["r²SCAN single point with electric field gradients, 2 runs (16 atoms): 23 s (294 k-points) and 30 s (648 k-points) on 16 vCPUs (Intel Xeon).", "r²SCAN single point (16 atoms, 294 k-points): 10 s on 16 vCPUs (AMD EPYC).", "Together these used 17 vCPU-minutes."]}}